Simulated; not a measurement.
{"formula": "Y2Pd3PtSi4", "space_group": "P-4m2", "property": "Bader charges", "method": {"name": "r²SCAN, with Bader's analysis of the density", "program": "our DFT code", "known_error": "In our tests on over 100 crystals, our DFT code's and VASP's mean charges of an element differed by 0.01 e in the median, and by about 0.3 e at most, in perchlorates, where our DFT code's match a calculation with all the electrons."}, "notes": ["Sites are numbered by element in the order of the structure's list, and are given only where an element's atoms differ by 0.05 e or more.", "A Bader charge is not an oxidation state: in a salt it's usually smaller, and in an alloy it also counts how the atoms share the space.", "Our own script averages the atoms' charges, and gives any maximum of the density on a bond between two like atoms of a non-metal or metalloid to those atoms.", "Electrons between the atoms, as in an electride, count as an atom's unless the density has a maximum there.", "The values leave out spin–orbit coupling."], "structure": {"cell": {"a": 4.142, "c": 9.95}, "sites": [["Y", "2g", 0, 0.5, 0.2526], ["Pd", "1a", 0, 0, 0], ["Pd", "2g", 0, 0.5, 0.6259], ["Pt", "1b", 0.5, 0.5, 0], ["Si", "1c", 0.5, 0.5, 0.5], ["Si", "1d", 0, 0, 0.5], ["Si", "2g", 0, 0.5, 0.8667]], "relaxed_in": "r²SCAN", "starting_structure": "a calculated one from the Alexandria database"}, "values": {"mean_charges_e": {"Y": 1.78, "Pd": -1.24, "Pt": -1.49, "Si": 0.41}, "charges_of_unlike_sites_e": {"Pd1": -0.77, "Pd2": -1.48}, "mean_basin_volumes_Å3": {"Y": 15.1, "Pd": 20.4, "Pt": 22.7, "Si": 14.2}}, "ground_state": {"method": "r²SCAN", "program": "our DFT code", "energy_above_hull_meV_per_atom": 61, "magnetic_order": "none"}, "run_times": {"this_property": ["Our DFT code, r²SCAN single point with Bader charges (10 atoms, 576 k-points): 35 s on 4 vCPUs (AMD EPYC)."]}}